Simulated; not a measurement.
{"formula": "VAu4", "space_group": "I4/m", "property": "pair of antisites", "of": {"defect": "Au and V on each other's sites", "charge": 0}, "method": {"name": "r²SCAN supercell, relaxed in a fixed cell", "program": "dft", "known_error": "It wasn't checked against measurement; in seven tests a larger cell changed it by up to 0.34 eV, and may change it by more where the two atoms aren't neighbours or leave their sites."}, "notes": ["Two nearby atoms of unlike elements, from among Au and V, were exchanged in an antiferromagnetic supercell of 60 atoms that repeats every 9.3 Å, and all atoms were relaxed in the fixed cell.", "The values leave out spin–orbit coupling.", "The remaining notes are on the crystal's structure and ground state.", "r²SCAN can give a metal moments that are too large, or that the real one lacks, and can choose the wrong order."], "caution": "The crystal's structure or ground state is in some doubt; see the notes after the results.", "structure": {"cell": {"a": 6.523, "c": 3.997}, "sites": [["V", "2a", 0, 0, 0], ["Au", "8h", 0.2052, 0.3968, 0]], "relaxed_in": "r²SCAN", "starting_structure": "a calculated one from the Materials Project"}, "values": {"energy_to_exchange_two_nearby_atoms_eV": 0.57}, "ground_state": {"method": "r²SCAN", "program": "dft", "energy_above_hull_meV_per_atom": 17, "magnetic_order": "antiferromagnetic"}, "notes_on_the_results": {"notes": ["The cheapest pair is Au–V (2.93 Å), whose exchange takes 0.57 eV.", "The mean distance to the atoms that were nearest to each site goes from 2.89 to 2.86 Å with V on Au's site (10 Au and 2 V) and from 2.87 to 2.90 Å with Au on V's site (1 V and 11 Au).", "The exchanged atoms' moments: V +2.3 μB, against −2.3 on its own site. Each is counted in a sphere whose size follows the atom's shortest bond, so part of a change can come from that. It has a net moment of 5.45 μB.", "A learned potential (PET-OMat) gave DFT its first guesses, and found no other low minimum by pushing the atoms around this pair, leaving aside any in which it goes back. Also relaxed: Au–V (2.85 Å), 0.05 eV higher; Au–V (2.86 Å), 0.15 eV higher; Au–V (2.90 Å), 0.15 eV higher. Part of that comparison is only on the relaxation's coarser k-points.", "The remaining notes are on the crystal's structure and ground state.", "In its magnetic order, a distortion strains the crystal by up to 0.4% and shifts atoms by up to 0.02 Å, which is averaged out in the structure that is given."]}, "run_times": {"this_property": ["The learned potential PET-OMat, relaxations of a supercell with an antisite pair (60 atoms, 4 defect positions): 30 s on 16 vCPUs (AMD EPYC).", "r²SCAN relaxation in a fixed cell, 7 runs (60 atoms, 16 k-points, spin-polarised): from 2.5 min (4 steps) to 5.6 min (5 steps) on 16 vCPUs (AMD EPYC), summing to 32 min.", "r²SCAN single point, 5 runs (spin-polarised): from 35 s (10 atoms, 900 k-points) to 5.1 min (60 atoms, 16 k-points) on 16 vCPUs (AMD EPYC), summing to 18 min.", "r²SCAN single point (10 atoms, 96 k-points, spin-polarised): 20 s on 4 vCPUs (AMD EPYC).", "r²SCAN single point, 3 runs (60 atoms, 150 k-points, spin-polarised): 8.5 to 15 min each on 32 vCPUs (AMD EPYC), summing to 36 min.", "Together these used 33 vCPU-hours.", "Its runs, timed or not, include those on the perfect crystal."]}}